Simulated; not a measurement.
{"formula": "CeCmV2O8", "space_group": "I-4m2", "property": "magnetic ordering temperature, exchange couplings and magnons", "method": {"name": "r²SCAN+U (U = 1 eV on Ce and 1 eV on V) fit to collinear orders' energies, with a classical Monte Carlo", "program": "The DFT code and UppASD 6.0.2", "known_error": "Our tests had too few crystals with such spins to give its error."}, "notes": ["These values belong to the calculated collinear order, which may well not be the real one, and another order would have others.", "Because of the f moments of Ce and Cm, none of the figures below is given as a value.", "The couplings are from the energies of collinear orders, with the relaxed crystal held. 15 runs were made, in cells of up to 24 atoms. The k-meshes have 48 to 125 points.", "The Curie–Weiss temperature is much rougher than an ordering temperature, and can have the wrong sign where couplings compete.", "With a U the couplings and magnons may still be too strong. Classical spins order too low, which can hide that in the temperature.", "The remaining notes are on the crystal's structure and ground state.", "Nearly all the compounds of Cm from which the hull is built are copies of like elements' compounds, so a missing competing phase is likelier than usual.", "In our tests on UO₂, CeO₂ and CeF₃, the gap in r²SCAN+U was about 1 to 3 eV too narrow (against the measured gaps in Chen and Kaltsoyannis, J. Phys. Chem. C 126, 11426, 2022; Lukens et al., Chemical Science, 2023; and Itoh et al., Journal of Luminescence, 2009).", "r²SCAN+U can choose the wrong magnetic order, or give one to a crystal that really has none."], "caution": "Some of these results are doubtful; see the notes after them.", "values": {"curie_temperature_K": null}, "structure": {"cell": {"a": 7.346, "c": 6.464}, "sites": [["Ce", "2a", 0, 0, 0], ["Cm", "2c", 0, 0.5, 0.25], ["V", "2b", 0, 0, 0.5], ["V", "2d", 0, 0.5, 0.75], ["O", "8i", 0.1809, 0, 0.6673], ["O", "8i", 0.3214, 0, 0.0801]], "relaxed_in": "r²SCAN+U (U = 1 eV on Ce and 1 eV on V)", "starting_structure": "a guess, made by putting other elements into another crystal's structure, with its cell estimated from like compounds, by learned potentials and a fit to DFT's volumes"}, "ground_state": {"method": "r²SCAN+U", "program": "dft", "energy_above_hull_meV_per_atom": 2, "magnetic_order": "ferromagnetic", "kind_of_order_is_decided_in_this_method": false}, "notes_on_the_results": {"notes": ["They are fitted to E = −Σ J e·e over pairs of unit vectors, so a positive J favours parallel spins. There are 8 couplings, out to 7.3 Å, which take in those of longer bonds. The fit misses the energies by 0.00 meV per spin, where those energies span 0.37 meV per spin. The spins are Ce 1.0 and Cm 7.0 μB, by the orders' net moments. Spin–orbit coupling is left out, and the functional describes the f moments of Ce and Cm badly, so what follows may be far from the truth.", "The chief couplings in meV, each with the first atom's number of such neighbours: Ce–Cm +0.08 (4 at 4.01 Å), +0.02 (4 at 6.08 Å); Ce–Ce +0.01 (8 at 6.12 Å), +0.12 (2 at 6.46 Å), 0.00 (4 at 7.35 Å); Cm–Cm +0.02 (8 at 6.12 Å), −0.06 (2 at 6.46 Å), −0.07 (4 at 7.35 Å).", "All of one atom's couplings add up to: Ce +0.70, Cm +0.13 meV.", "Cooled in UppASD, the model ends in a spiral or canted state, 0.03 meV per spin below this order. That gain is 11.9% of the cooled state's energy. In that state the Ce–Cm pairs at 4.01 Å that are parallel in this order have a mean cosine of +0.58, and the Cm–Cm pairs at 7.35 Å that are parallel in this order have a mean cosine of −0.33.", "In a classical Monte Carlo (UppASD) the cooled state orders at 1.3 K, against 2.0 K in mean field. That state isn't the collinear order that was calculated. The Curie–Weiss temperature is −0.49 K for these classical spins.", "With the same couplings, quantum spins that all had one S would have mean-field and Curie–Weiss temperatures (S + 1)/S times as large as these classical ones. But the model's moments differ in size, and if the real spins do too, no such factor holds.", "The remaining notes are on the crystal's structure and ground state.", "The magnetic order is undecided, since the lowest states are too close to rank with confidence.", "The gap depends on the order: in r²SCAN+U and on the same k-points, another state, with opposed spins and no net moment, has a gap that is 0.09 eV wider."]}, "run_times": {"this_property": ["r²SCAN+U single point, 6 runs (24 atoms, spin-polarised): from 69 s to 1.9 min (both of those: 63 k-points) on 16 vCPUs (Intel Xeon), summing to 9.6 min.", "r²SCAN+U single point, 9 runs (spin-polarised): from 92 s (12 atoms, 5×5×5 k-mesh) to 4.7 min (24 atoms, 48 k-points) on 4 vCPUs (Intel Xeon), summing to 32 min.", "UppASD, classical Heisenberg Monte Carlo temperature scan with the model's ground state (2 spins and 22 couplings per cell, supercells of some thousands of spins): 19 s on 16 vCPUs (Intel Xeon).", "Together these used 4.8 vCPU-hours."]}}